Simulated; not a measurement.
{"formula": "FePd6Te", "space_group": "P4/mmm", "property": "magnetic moments under pressure", "method": {"name": "r²SCAN, from cells of slightly less and more volume with the shape and atoms relaxed, at 0 K", "program": "dft", "known_error": "In our tests of r²SCAN on three strongly magnetic metals, the net moment's fall with pressure was within 12% of the measured one in two of them, but three times too small in YFe₂, and in 29 crystals whose d ln m/d ln V was 1 or more, another meta-GGA found no magnetic order in half, and typically differed by a factor of two in the rest."}, "notes": ["The values leave out spin–orbit coupling.", "The remaining notes are on the crystal's structure and ground state.", "r²SCAN can give a metal moments that are too large, or that the real one lacks, and can choose the wrong order."], "values": {"log_moment_slope_with_log_volume": 0.48, "hydrostatic_bulk_modulus_GPa": 159}, "structure": {"cell": {"a": 3.962, "c": 7.926}, "sites": [["Fe", "1a", 0, 0, 0], ["Pd", "1c", 0.5, 0.5, 0], ["Pd", "1d", 0.5, 0.5, 0.5], ["Pd", "4i", 0, 0.5, 0.2339], ["Te", "1b", 0, 0, 0.5]], "relaxed_in": "r²SCAN", "starting_structure": "a calculated one from the Alexandria database"}, "ground_state": {"method": "r²SCAN", "program": "dft", "energy_above_hull_meV_per_atom": 58, "magnetic_order": "ferromagnetic"}, "notes_on_the_results": {"notes": ["With 2% less and more volume (steps of 0.02 in ln V), and the shape and atoms relaxed, in the same magnetic order, the pressure changes by +3.36 and −2.99 GPa, which is a bulk modulus of 159 GPa. Each 1% of volume changes a by 0.30% and c by 0.41%.", "The integral of the spin density's size, which is 0.63 μB per atom, changes by −0.94% when squeezed and by +0.96% when stretched, so d ln m/d ln V is 0.48. The net moment changes by −0.042 and +0.041 μB per formula unit."]}, "run_times": {"this_property": ["r²SCAN relaxation in a fixed cell, 5 runs (8 atoms, 810 k-points, spin-polarised): from 10 s (1 step) to 23 s (3 steps) on 16 vCPUs, summing to 78 s."]}}